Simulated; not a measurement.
{"formula": "NiSbF", "space_group": "Pmmn", "property": "surface energy and work function", "of": {"face": "(1 0 0)", "termination": "half a plane of NiSbF, with NiSbF at 1.57 Å beneath it as cut"}, "method": {"name": "r²SCAN on a slab", "program": "dft", "known_error": "In our r²SCAN tests on four faces of Fe and Ni, work functions were 0.25 to 1.0 eV too low, and Fe's mean surface energy matched measurement; other magnets' are untested."}, "notes": ["The slab was started in the crystal's magnetic order, and no other was tried at the face.", "The surface stress is rough: in our test on one face of a metal, it went from 0.8 to 1.9 N/m with the mesh and the thickness.", "The cut leaves half of one plane on each side, and a face that ends in a whole plane can have very different values.", "The cut breaks 17.8 Ni–Sb (2.62 to 2.67 Å) and 7.1 Sb–Sb (3.14 Å) bonds per nm², for the two new faces together.", "The slab is bare and stoichiometric. A learned potential (PET-OMat) chose its cut and starting positions, from which r²SCAN relaxed it, with its middle held. A reconstruction may have been missed, and no other thickness was tried.", "The values leave out spin–orbit coupling.", "The remaining notes are on the crystal's structure and ground state.", "Without a U, r²SCAN can turn an insulating oxide or halide with moments into a metal."], "caution": "Some of these results are doubtful; see the notes after them.", "structure": {"origin_choice": 2, "cell": {"a": 3.136, "b": 4.179, "c": 6.724}, "sites": [["Ni", "2a", 0.25, 0.25, 0.2108], ["Sb", "2a", 0.25, 0.25, 0.8141], ["F", "2a", 0.25, 0.25, 0.4994]], "relaxed_in": "r²SCAN", "starting_structure": "a calculated one from the Open Quantum Materials Database", "slab": {"atoms": 48, "thickness_A": 12.5, "surface_cell": {"a": 7.92, "b": 7.92, "gamma": 63.7}}}, "values": {"surface_energy_J_per_m2": 0.37, "work_function_eV": 4.97, "tensile_surface_stress_averaged_over_directions_N_per_m": -1.0, "outer_atoms_move_out_from_slab_middle_A": {"Ni": -0.95, "Sb": 0.12, "F": 0.95}}, "ground_state": {"method": "r²SCAN", "program": "dft", "energy_above_hull_meV_per_atom": 410, "magnetic_order": "ferromagnetic", "kind_of_order_is_decided_in_this_method": false}, "notes_on_the_results": {"notes": ["Relaxing forms new Ni–F bonds of 1.95 Å.", "It moves Ni atoms by up to 2.2 Å, so the values are of a face that has rearranged, and may no longer end as it was cut.", "Relaxed in a learned potential, the crystal itself gains a little by distorting, which may have lowered this surface energy by up to 0.03 J/m².", "The atoms of so soft a crystal can stay where the learned potential left them, with forces under the limit, so the outer atoms' moves are unsure.", "Another cut of this face gives 0.35 J/m².", "The remaining notes are on the crystal's structure and ground state.", "The crystal's relaxation began in space group Pmn2_1 with 6 atoms in the primitive cell, and ended within 0.03 Å of the higher symmetry of space group Pmmn.", "The magnetic order is undecided, since the lowest states are too close to rank with confidence. DFT often gives a metal weak moments that the real one lacks, so this one's may not be real."]}, "run_times": {"this_property": ["The learned potential PET-OMat, first guess at the structure, which DFT may not use (6 atoms): 7 s on 4 vCPUs (Intel Xeon).", "The learned potential PET-OMat, screening and relaxations of candidate slabs, 3 runs (at most 96 atoms): from 97 s (1 face) to 3.0 min (14 faces) on 16 vCPUs, summing to 7.2 min.", "r²SCAN relaxation in a fixed cell, 5 runs (spin-polarised, cell with vacuum): from 64 s (24 atoms, 54 k-points, 6 steps) to 8.1 min (48 atoms, 25 k-points, 10 steps) on 16 vCPUs, summing to 20 min.", "r²SCAN single point, 10 runs (spin-polarised): from 30 s (6 atoms, 2,457 k-points) to 4.5 min (36 atoms, 90 k-points, cell with vacuum) on 16 vCPUs (Intel Xeon), summing to 19 min.", "Together these used 12 vCPU-hours.", "These runs were for 5 cuts of its faces together."]}}